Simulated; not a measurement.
{"formula": "ScZnAl", "space_group": "Immm", "property": "relaxed structure and formation energy", "method": {"name": "r²SCAN", "program": "dft", "known_error": "On alloys and other crystals with few anions or none in our tests, it missed measured formation enthalpies by 0.05 eV per atom and volumes by 1.5% on average. Its competing phases and elements may have used any of our builds. Put on one zero, their energies agreed within 0.13 meV per atom in nine of ten, but about one magnetic run in fifty ended in another state."}, "notes": ["A learned potential took the relaxation's first steps, and DFT finished it. No distortion of lower symmetry was looked for, except any that an order of spins or orbitals brings, so the crystal may be unstable against one.", "The hull is built from a list of measured and predicted phases of these elements, in the same method. Most of those were relaxed by a learned potential and then loosely by DFT, which in a few left the potential's cell as it was.", "In our tests the cohesive energies of 22 transition metals missed by 0.4 eV per atom on average, and a compound carries its elements' errors in proportion.", "The states at the Fermi level are averaged over about 0.1 eV.", "The formation energy is relative to hcp Sc (ferromagnetic in r²SCAN, unlike the real metal; the moments lower that metal by about 40 meV per Sc atom), hcp Zn and fcc Al."], "caution": "Some of these results are doubtful; see the notes after them.", "values": {"formation_energy_eV_per_atom": -0.467, "energy_above_hull_meV_per_atom": 22, "cohesive_energy_eV_per_atom": 3.5, "band_gap_eV": 0.0, "states_at_fermi_level_per_eV_per_atom": 0.57, "unenhanced_sommerfeld_coefficient_mJ_per_K2_per_mol_of_atoms": 1.33, "density_g_per_cm3": 4.29, "volume_Å3_per_atom": 17.72, "magnetic_order": "ferromagnetic", "kind_of_order_is_decided_in_this_method": false, "net_moment_μB_per_formula_unit": 0.15, "dimensions_of_bonding": 3, "is_polar": false, "nearest_neighbours_Å": {"Zn–Zn": 2.49, "Zn–Al": 2.52, "Sc–Zn": 2.97}, "neighbours": {"Sc": "6 Zn (4 at 2.97 and 2 at 3.02 Å), 6 Al (2 at 2.97 and 4 at 3.00 Å) and 2 Sc at 3.19 and 3.24 Å", "Zn": "1 Zn at 2.49 Å, 4 Al (2 at 2.52 and 2 at 3.22 Å) and 6 Sc (4 at 2.97 and 2 at 3.02 Å)", "Al": "4 Zn (2 at 2.52 and 2 at 3.22 Å), 1 Al at 2.58 Å and 6 Sc (2 at 2.97 and 4 at 3.00 Å)"}, "lowest_mixture_of_other_formulas": [{"formula": "Sc3Zn4Al2", "space_group": "C2/m", "share_of_atoms": 0.6, "formation_energy_eV_per_atom": -0.456, "structure_is_from": "Alexandria"}, {"formula": "Sc2ZnAl3", "space_group": "R-3m", "share_of_atoms": 0.4, "formation_energy_eV_per_atom": -0.508, "structure_is_by_analogy": true}], "energy_above_that_mixture_meV_per_atom": 9}, "structure": {"cell": {"a": 4.354, "b": 6.43, "c": 7.596}, "sites": [["Sc", "4g", 0, 0.2516, 0], ["Zn", "4i", 0, 0, 0.3359], ["Al", "4j", 0.5, 0, 0.1697]], "relaxed_in": "r²SCAN", "before_relaxation": {"source": "a calculated one, made by putting other elements into a structure from the Materials Project or the Crystallography Open Database and relaxing it with the learned potential PET-OMat", "space_group": "Immm", "cell": {"a": 4.379, "b": 6.452, "c": 7.663}, "sites": [["Sc", "4g", 0, 0.2518, 0], ["Zn", "4i", 0, 0, 0.3352], ["Al", "4j", 0.5, 0, 0.1691]]}}, "notes_on_the_results": {"notes": ["The crystal lies 22 meV per atom above another structure of this formula, one from our own calculations in space group P6_3mc. That structure has a formation energy of −0.489 eV per atom and 17.9 Å³ per atom, and is listed with 6 atoms in its primitive cell. On its own mesh of k-points, that structure's gap is zero in r²SCAN.", "The magnetic order is undecided, since the lowest states are too close to rank with confidence. DFT often gives a metal weak moments that the real one lacks, so this one's may not be real."]}, "run_times": {"relaxation_and_ground_state": ["The learned potential PET-MAD, first guess at the structure, which DFT may not use (6 atoms): 22 s on 4 vCPUs (Intel Xeon).", "r²SCAN single point, 11 runs: from 4 s (6 atoms, 288 k-points, spin-polarised, light settings) to 29 s (6 atoms, 864 k-points, spin-polarised) on 4 vCPUs, summing to 2.5 min.", "r²SCAN relaxation, 3 runs (6 atoms, 5 steps): from 20 s (864 k-points) to 95 s (360 k-points, spin-polarised) on 4 vCPUs, summing to 2.9 min.", "r²SCAN single point with band energies (6 atoms, 864 k-points, bands at 348 k-points, spin-polarised): 3 s on one H100 GPU.", "Together these used 23 vCPU-minutes and 3 s of an H100."]}}